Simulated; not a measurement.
{"formula": "KCaNpBr6", "space_group": "P-31c", "property": "Mössbauer parameters", "of": {"nucleus": "237Np"}, "method": {"name": "r²SCAN", "program": "dft", "known_error": "In our tests its isomer shifts missed 6 measured ones by 6 mm/s on average, of a range of 92."}, "notes": ["The parameters are for atoms at rest. They are calculated with harder PAW data than usual. Velocities are for the γ ray of 59.54 keV. They are calculated without the U, on the structure and in the magnetic order that r²SCAN+U gave. The coupling is eQVzz, for the ground level's tabulated quadrupole moment Q of +3886 mb (Stone, IAEA, INDC(NDS)-0833, 2021).", "The isomer shift is against NpAl₂, from the density at the nucleus by a straight line that is fitted to the measured shifts of 6 sites. So few sites, of which only one is in a metal, make the known error itself unsure. The one of Np(VI) was missed by 16 mm/s when it was left out of the fit. We haven't compared this nucleus's calculated couplings with measured ones.", "Spin–orbit coupling is left out, which can move the gradients at and beside Np. In our tests it moved some heavy elements' by next to nothing, and Bi's in Bi₂Se₃ by over half.", "The gradients are those of the magnetic state, whose order, uneven filling of the orbitals or slight distortion can give a site a gradient or an asymmetry that the structure's symmetry forbids.", "The remaining notes are on the crystal's structure and ground state.", "The ground state's moments on neptunium are the spins alone, without the orbital moments that spin–orbit coupling brings. The real moments on neptunium, and their order, may be quite different, or they may vanish.", "With spin–orbit coupling a gap in r²SCAN+U is usually too narrow, so it needn't be nearer the real one than the gap without.", "r²SCAN+U can choose the wrong magnetic order, or give one to a crystal that really has none."], "caution": "The crystal's structure or ground state is in some doubt; see the notes after the results.", "values": {"sites": {"Np": {"isomer_shift_mm_per_s": 29, "quadrupole_coupling_mm_per_s": null}}}, "structure": {"cell": {"a": 7.557, "c": 13.907}, "sites": [["K", "2b", 0, 0, 0], ["Ca", "2c", "1/3", "2/3", 0.25], ["Np", "2d", "2/3", "1/3", 0.25], ["Br", "12i", -0.0021, 0.3621, 0.6335]], "relaxed_in": "r²SCAN+U (U = 1 eV on Np)", "starting_structure": "a calculated one from the Alexandria database"}, "ground_state": {"method": "r²SCAN+U", "program": "dft", "energy_above_hull_meV_per_atom": 24, "magnetic_order": "ferromagnetic", "kind_of_order_is_decided_in_this_method": false}, "notes_on_the_results": {"notes": ["At Np the calculation gives a quadrupole coupling eQVzz of +16.27 mm/s, from Vzz = +8.32 along c and η = 0, with Vzz in 10²¹ V/m².", "No quadrupole coupling is given as a value, since the f shell may be partly filled, and this calculation can't be relied on for which of its orbitals are filled.", "No hyperfine field is given, since at Np it usually comes mostly from the 5f electrons' orbital moment, which needs spin–orbit coupling.", "The remaining notes are on the crystal's structure and ground state.", "The magnetic order is undecided, since the lowest states are too close to rank with confidence. The spins lie 7.6 Å or more apart and hardly couple, so they would be paramagnetic at all but the lowest temperatures.", "The electrons with a U may settle in several states, and this is the lowest that a search found in this cell."]}, "run_times": {"this_property": ["r²SCAN single point (18 atoms, 18 k-points, spin-polarised): 67 s on 4 vCPUs (Intel Xeon).", "r²SCAN single point (18 atoms, 75 k-points, spin-polarised): 42 s on 16 vCPUs (Intel Xeon).", "r²SCAN single point with electric field gradients (18 atoms, 75 k-points, spin-polarised, 800 eV cutoff): 44 s on 16 vCPUs (AMD EPYC).", "Together these used 27 vCPU-minutes."]}}